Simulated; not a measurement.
{"formula": "Ti5As2S", "space_group": "Pbam", "property": "relaxed structure and formation energy", "method": {"name": "r²SCAN", "program": "dft", "known_error": "On compounds other than oxides and halides in our tests, it missed measured formation enthalpies by 0.06 eV per atom and volumes by 1.6% on average. Its competing phases and elements may have used any of our builds. Put on one zero, their energies agreed within 0.13 meV per atom in nine of ten, but about one magnetic run in fifty ended in another state."}, "notes": ["A learned potential took the relaxation's first steps, and DFT finished it. No distortion of lower symmetry was looked for, except any that an order of spins or orbitals brings, so the crystal may be unstable against one.", "The hull is built from a list of measured and predicted phases of these elements, in the same method. Most of those were relaxed by a learned potential and then loosely by DFT, which in a few left the potential's cell as it was.", "In our tests the cohesive energies of 22 transition metals missed by 0.4 eV per atom on average, and a compound carries its elements' errors in proportion.", "The states at the Fermi level are averaged over about 0.1 eV.", "A label such as Ti1 counts that element's sites, in the structure's order.", "Our list of phases has no other structure of this formula, so none was compared."], "values": {"formation_energy_eV_per_atom": -1.079, "energy_above_hull_meV_per_atom": 37, "cohesive_energy_eV_per_atom": 5.09, "band_gap_eV": 0.0, "states_at_fermi_level_per_eV_per_atom": 0.45, "unenhanced_sommerfeld_coefficient_mJ_per_K2_per_mol_of_atoms": 1.05, "density_g_per_cm3": 5.61, "volume_Å3_per_atom": 15.59, "magnetic_order": "none", "dimensions_of_bonding": 3, "is_polar": false, "nearest_neighbours_Å": {"Ti–S": 2.31, "Ti–As": 2.58}, "neighbours": {"Ti1": "4 As at 2.58 Å and 8 Ti (4 at 2.81, 2 at 3.15 and 2 at 3.18 Å)", "Ti2": "1 S at 2.31 Å, 4 As (2 at 2.61 and 2 at 2.67 Å) and 8 Ti at 3.04 to 3.34 Å", "Ti3": "2 S at 2.40 Å (97° apart), 3 As (1 at 2.68, 1 at 2.74 and 1 at 2.95 Å) and 9 Ti at 2.81 to 3.34 Å", "As": "9 Ti at 2.58 to 2.95 Å", "S": "6 Ti (2 at 2.31 and 4 at 2.40 Å)"}, "lowest_mixture_of_other_formulas": [{"formula": "Ti2As", "space_group": "Pnma", "share_of_atoms": 0.75, "formation_energy_eV_per_atom": -0.938, "structure_is_from": "OQMD"}, {"formula": "TiS", "space_group": "P-6m2", "share_of_atoms": 0.25, "formation_energy_eV_per_atom": -1.651, "structure_is_from": "the Materials Project"}], "energy_above_that_mixture_meV_per_atom": 37}, "structure": {"cell": {"a": 6.884, "b": 10.111, "c": 3.584}, "sites": [["Ti", "2a", 0, 0, 0], ["Ti", "4g", 0.1526, 0.2968, 0], ["Ti", "4h", 0.2053, 0.5738, 0.5], ["As", "4h", 0.0743, 0.8235, 0.5], ["S", "2c", 0, 0.5, 0]], "relaxed_in": "r²SCAN", "before_relaxation": {"source": "a calculated one from the Alexandria database", "space_group": "Pbam", "cell": {"a": 6.87, "b": 10.183, "c": 3.601}, "sites": [["Ti", "2a", 0, 0, 0], ["Ti", "4g", 0.1532, 0.2967, 0], ["Ti", "4h", 0.203, 0.5752, 0.5], ["As", "4h", 0.0723, 0.8239, 0.5], ["S", "2c", 0, 0.5, 0]]}}, "notes_on_the_results": {"notes": ["Through its 4 As, Ti1 shares edges with 10 Ti, and corners with 12 Ti (Ti–As–Ti 132 to 136°). Through its 4 As and 1 S, Ti2 shares edges with 12 Ti, and corners with 13 Ti (Ti–S/As–Ti 132 to 180°). Through its 3 As and 2 S, Ti3 shares edges with 10 Ti, and corners with 14 Ti (Ti–S/As–Ti 97 to 180°).", "The formation energy is relative to ω-Ti (lower in r²SCAN than its usual form), black As (not its usual form) and orthorhombic S₈.", "No lower state came from starting with parallel or opposed spins."]}, "run_times": {"relaxation_and_ground_state": ["The learned potential PET-MAD, first guess at the structure, which DFT may not use (16 atoms): 17 s on 4 vCPUs (AMD EPYC).", "r²SCAN single point (16 atoms, 40 k-points, spin-polarised): 3 s on one H100 GPU.", "r²SCAN single point, 12 runs: from 14 s (16 atoms, 144 k-points, light settings) to 1.8 min (16 atoms, 120 k-points, spin-polarised, light settings) on 4 vCPUs, summing to 10 min.", "r²SCAN relaxation (16 atoms, 162 k-points, 8 steps): 38 s on 4 vCPUs (Intel Xeon 6975P-C).", "r²SCAN single point with band energies (16 atoms, 180 k-points, bands at 186 k-points): 20 s on 16 vCPUs (AMD EPYC).", "Together these used 50 vCPU-minutes and 3 s of an H100."]}}